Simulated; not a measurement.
{"formula": "C18H32N8O2", "space_group": "P-1", "property": "relaxed structure and formation energy", "method": {"name": "r²SCAN+rVV10", "program": "dft", "known_error": "On molecular and organic crystals with hydrogen in our tests, none with a Hubbard U, it put 14 formation energies 0.1 eV per atom below their measured enthalpies, and made volumes 5% too small, on average. Its competing phases and elements may have used any of our builds. Put on one zero, their energies agreed within 0.13 meV per atom in nine of ten, but about one magnetic run in fifty ended in another state."}, "notes": ["The hull is built from a list of measured and predicted phases of these elements, in the same method. Most of those were relaxed by a learned potential and then loosely by DFT, which in a few left the potential's cell as it was.", "The formation energy leaves out zero-point energy, which matters with so much hydrogen, and in our tests those of compounds rich in N–H bonds lay 0.06 to 0.19 eV per atom below their measured enthalpies.", "The cohesive energy is relative to free atoms, and not to free molecules.", "An organic compound can lie far above the hull and still keep, since its bonds change only over high barriers.", "The groups are judged by their atoms' distances, and leave out bonds to metals.", "A label such as C1 counts that element's sites, in the structure's order.", "The formation energy is relative to graphite, H₂ molecules, O₂ molecules and N₂ molecules.", "Our list of phases has no other structure of this formula, so none was compared.", "In a crystal of molecules, the gap in r²SCAN+rVV10 was typically 35 to 45% narrower than by G₀W₀ in our tests."], "values": {"formation_energy_eV_per_atom": -0.158, "energy_above_hull_meV_per_atom": 167, "cohesive_energy_eV_per_atom": 4.45, "band_gap_eV": 2.69, "gap_is_direct": true, "least_direct_gap_eV": 2.69, "density_g_per_cm3": 1.31, "volume_Å3_per_atom": 8.3, "magnetic_order": "none", "covalent_groups_of_non_metals_per_formula_unit": {"C6H16N": 2, "C6N6O2": 1}, "dimensions_of_bonding": 0, "is_polar": false, "nearest_neighbours_Å": {"H–N": 1.05, "C–H": 1.09, "C–O": 1.22, "N–N": 1.33, "C–N": 1.34}, "neighbours": {"C1 and C4": "1 H at 1.09 Å, 1 N at 1.50 to 1.51 Å and 2 C at 1.51 to 1.52 Å", "C2, C3, C5 and C8": "3 H at 1.09 Å and 1 C at 1.51 to 1.52 Å", "C6 and C9": "1 N at 1.34 to 1.35 Å and 2 C at 1.40 to 1.47 Å", "C7": "1 O at 1.22 Å and 2 C at 1.47 Å", "H1, H3, H5, H6, H7, H8, H9, H10, H11, H12, H13, H14, H15 and H16": "1 C at 1.09 Å", "H2 and H4": "1 N at 1.05 Å, facing 1 N at 1.78 to 1.84 Å (N–H···N 170 to 174°)", "O": "1 C at 1.22 Å", "N1": "2 H at 1.05 Å (108° apart) and 2 C at 1.50 and 1.51 Å (C–N–C 117°)", "N2 and N4": "1 C at 1.34 to 1.35 Å and 1 N at 1.33 to 1.34 Å (C–N–N 106°)", "N3": "2 N at 1.33 and 1.34 Å (112° apart)"}, "lowest_mixture_of_other_formulas": [{"formula": "NH3", "space_group": "P2_13", "share_of_atoms": 0.4, "formation_energy_eV_per_atom": -0.365, "structure_is_from": "the Materials Project"}, {"formula": "C", "share_of_atoms": 0.283}, {"formula": "NH3·H2O", "space_group": "Pbca", "share_of_atoms": 0.233, "formation_energy_eV_per_atom": -0.675}, {"formula": "CH4", "space_group": "I-43m", "share_of_atoms": 0.083, "formation_energy_eV_per_atom": -0.258, "structure_is_from": "the Materials Project"}], "energy_above_that_mixture_meV_per_atom": 167}, "structure": {"cell": {"a": 7.487, "b": 8.26, "c": 8.736, "alpha": 101.66, "beta": 102.62, "gamma": 101.91}, "sites": [["C", "2i", 0.0212, 0.1601, 0.2071], ["C", "2i", 0.0947, 0.0165, 0.2595], ["C", "2i", 0.1744, 0.2948, 0.18], ["C", "2i", 0.2251, 0.857, 0.6297], ["C", "2i", 0.2737, 0.7464, 0.4915], ["C", "2i", 0.3426, 0.4989, 0.8824], ["C", "2i", 0.3781, 0.6229, 0.0395], ["C", "2i", 0.3918, 0.9277, 0.7796], ["C", "2i", 0.4512, 0.3848, 0.8452], ["H", "2i", 0.0169, 0.0834, 0.7268], ["H", "2i", 0.0524, 0.2934, 0.4436], ["H", "2i", 0.0952, 0.889, 0.9037], ["H", "2i", 0.0952, 0.6456, 0.6987], ["H", "2i", 0.1178, 0.3976, 0.1448], ["H", "2i", 0.1572, 0.9554, 0.1697], ["H", "2i", 0.1534, 0.6946, 0.3836], ["H", "2i", 0.1793, 0.9627, 0.5907], ["H", "2i", 0.2054, 0.0673, 0.3748], ["H", "2i", 0.2285, 0.2362, 0.0822], ["H", "2i", 0.2932, 0.3494, 0.2896], ["H", "2i", 0.3214, 0.6402, 0.5284], ["H", "2i", 0.3592, 0.0081, 0.8797], ["H", "2i", 0.3893, 0.8218, 0.4577], ["H", "2i", 0.4398, 0.8239, 0.8212], ["H", "2i", 0.5077, 1.008, 0.7505], ["O", "2i", 0.2762, 0.7174, 0.0674], ["N", "2i", 0.0574, 0.7514, 0.6655], ["N", "2i", 0.2019, 0.4745, 0.749], ["N", "2i", 0.2236, 0.3503, 0.6353], ["N", "2i", 0.3723, 0.2934, 0.6899]], "relaxed_in": "r²SCAN+rVV10", "before_relaxation": {"source": "a measured one from the Crystallography Open Database", "space_group": "P-1", "cell": {"a": 7.572, "b": 8.463, "c": 8.79, "alpha": 102.06, "beta": 102.49, "gamma": 101.21}, "sites": [["C", "2i", 0.0221, 0.1645, 0.2091], ["C", "2i", 0.0951, 0.0233, 0.2594], ["C", "2i", 0.1738, 0.2965, 0.1861], ["C", "2i", 0.223, 0.8547, 0.6286], ["C", "2i", 0.2737, 0.7466, 0.4914], ["C", "2i", 0.3443, 0.5015, 0.8835], ["C", "2i", 0.3841, 0.6253, 0.0407], ["C", "2i", 0.3857, 0.9244, 0.7784], ["C", "2i", 0.447, 0.3862, 0.8462], ["H", "2i", 0.002, 0.067, 0.734], ["H", "2i", 0.043, 0.294, 0.442], ["H", "2i", 0.086, 0.88, 0.891], ["H", "2i", 0.094, 0.657, 0.692], ["H", "2i", 0.126, 0.391, 0.159], ["H", "2i", 0.159, 0.972, 0.179], ["H", "2i", 0.167, 0.704, 0.394], ["H", "2i", 0.179, 0.948, 0.59], ["H", "2i", 0.191, 0.065, 0.362], ["H", "2i", 0.232, 0.247, 0.103], ["H", "2i", 0.28, 0.339, 0.289], ["H", "2i", 0.316, 0.66, 0.525], ["H", "2i", 0.35, 0, 0.87], ["H", "2i", 0.379, 0.813, 0.46], ["H", "2i", 0.434, 0.832, 0.815], ["H", "2i", 0.486, 0.99, 0.757], ["O", "2i", 0.2872, 0.7218, 0.0696], ["N", "2i", 0.0586, 0.7505, 0.6632], ["N", "2i", 0.204, 0.48, 0.7521], ["N", "2i", 0.2207, 0.3536, 0.6378], ["N", "2i", 0.3673, 0.2942, 0.6915]]}}, "measured": ["Measured at 100 K: a = 7.572 Å, b = 8.463 Å, c = 8.790 Å, α = 102.06°, β = 102.49° and γ = 101.21° (Sato et al., CrystEngComm, 2017; COD 7227234). The relaxed volume is 4.3% smaller. In the measured cell, the relaxed fractional coordinates put every atom but H within 0.09 Å of its measured place, and every H within 0.23 Å. A measured place of H is often rough, above all where it was found with X-rays, which hardly see H and put it too near the atom that it is bonded to."], "notes_on_the_results": {"notes": ["DFT reaches this structure both by itself and after a learned potential has taken the relaxation's first steps. No distortion of lower symmetry was looked for, except any that an order of spins or orbitals brings, so the crystal may be unstable against one.", "The strongest bonds, judged by their lengths, form separate C₆H₁₆N and C₆O₂N₆ groups, and the shortest contact between those is H–N at 1.78 Å. Between atoms other than H it is N–N at 2.83 Å.", "No moments survive from a start with parallel spins.", "The band gap is direct, at the zone-boundary point k = (0, 0.5, −0.5). Here k is in the reciprocal axes of the conventional cell."]}, "run_times": {"relaxation_and_ground_state": ["The learned potential PET-MAD, first guess at the structure, which DFT may not use (60 atoms): 50 s on 4 vCPUs (AMD EPYC).", "r²SCAN+rVV10 single point, 2 runs (60 atoms, 18 k-points, spin-polarised): 23 to 28 s each on 16 vCPUs (Intel Xeon).", "r²SCAN+rVV10 relaxation, 5 runs (60 atoms): from 10 s (3×3×3 k-mesh, 2 steps) to 50 s (18 k-points, 15 steps) on 16 vCPUs (Intel Xeon), summing to 2.7 min.", "r²SCAN+rVV10 single point with band energies, 2 runs (60 atoms, 3×3×3 k-mesh): 14 s (bands at 92 k-points) and 18 s (bands at 24 k-points) on 16 vCPUs.", "Together these used 68 vCPU-minutes."]}}